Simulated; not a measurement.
{"formula": "YFeO3", "space_group": "P6_3/mmc", "property": "lattice thermal conductivity", "of": {"temperature_K": 300}, "method": {"name": "harmonic phonons by finite displacements in r²SCAN+U", "program": "Our DFT code for the forces and phonopy 4.13 for the interpolation, with our own scripts for the force constants and sums", "known_error": "In our tests of r²SCAN, 11 of 136 crystals with a measured structure had an imaginary mode, and in 7 crystals whose lowest mode was at 20i to 73i cm⁻¹, VASP's lay within 9 cm⁻¹ of it."}, "notes": ["Its magnetic state has less symmetry than its space group, as has any distortion that comes with it, which can split modes, and where it makes two kinds of one named point, the softer is listed.", "The remaining notes are on the crystal's structure and ground state.", "In our tests on oxides, the gap in r²SCAN with a U missed measured ones by 0.5 eV on average, and was about as often too wide as too narrow.", "r²SCAN+U can choose the wrong magnetic order, or give one to a crystal that really has none."], "caution": "Some of these results are doubtful; see the notes after them.", "values": {"conductivity_W_per_m_K": null}, "structure": {"cell": {"a": 3.526, "c": 11.719}, "sites": [["Y", "2a", 0, 0, 0], ["Fe", "2c", "1/3", "2/3", 0.25], ["O", "2b", 0, 0, 0.25], ["O", "4f", "1/3", "2/3", 0.0856]], "relaxed_in": "r²SCAN+U (U = 2.5 eV on Fe)", "starting_structure": "a calculated one from the Materials Cloud three-dimensional crystals database, as copied in the data set Massive Atomic Diversity"}, "ground_state": {"method": "r²SCAN+U", "program": "our DFT code", "energy_above_hull_meV_per_atom": 43, "magnetic_order": "antiferromagnetic"}, "notes_on_the_results": {"notes": ["No conductivity was calculated, since the Boltzmann equation needs every phonon to be real.", "There are imaginary modes at 4 of the 6 wavevectors that were calculated. The lowest calculated mode is 105i cm⁻¹ at M. It has 72% of its kinetic energy on Y and 28% on O, and moves the atoms mostly along c. O moves furthest. So the crystal would distort at 0 K, unless zero-point motion prevents it. Heat can make such a structure stable, which harmonic phonons can't show.", "The remaining notes are on the crystal's structure and ground state.", "The crystal lies 43 meV per atom above another structure of this formula, a measured one (COD 2101386) in space group Pnma.", "A non-collinear magnetic order, of which none was calculated, is likely to be lower.", "In its magnetic order, a distortion shifts atoms by up to 0.03 Å, which is averaged out in the structure that is given."]}, "run_times": {"this_property": ["Our DFT code, r²SCAN+U single point, 47 runs (spin-polarised): from 16 s (20 atoms, 96 k-points) to 1.9 min (40 atoms, 48 k-points) on 16 vCPUs (AMD EPYC), summing to 45 min.", "Our DFT code, PBEsol+U single point, 2 runs (20 atoms, spin-polarised): 17 s (32 k-points) and 41 s (162 k-points) on 4 vCPUs (AMD EPYC).", "Our DFT code, PBEsol+U relaxation (20 atoms, 32 k-points, spin-polarised, 6 steps): 32 s on 4 vCPUs (AMD EPYC).", "Our DFT code, PBEsol+U single point with band energies, 3 runs (20 atoms, 162 k-points, spin-polarised): from 14 s (bands at 24 k-points) to 19 s (bands at 72 k-points) on 16 vCPUs (AMD EPYC), summing to 51 s.", "Our DFT code, PBEsol+U DFPT permittivity and Born charges with their ground state (20 atoms, 135 k-points, 240-point k-mesh for the field's response in a reduced basis, spin-polarised): 6.0 min on 16 vCPUs (AMD EPYC).", "phonopy, phonon spectrum and thermal properties from given force constants (10 atoms): 3 s on 4 vCPUs (Intel Xeon).", "phonopy, phonon density of states from given force constants (10 atoms): 2 s on 4 vCPUs (Intel Xeon).", "Together these used 14 vCPU-hours."]}}